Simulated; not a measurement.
{"formula": "Ba0.257Ca0.743F2", "space_group": "Fm-3m", "property": "random alloy", "of": {"alloy": "Ba1-xCaxF2", "x": 0.743}, "method": {"name": "r²SCAN on a special quasirandom cell of 105 atoms, at 0 K and without the entropy of mixing; the gap is HSE06's without spin–orbit coupling, self-consistent on one k-point, plus what a dense mesh adds in the end members, and with degenerate band edges averaged", "program": "The DFT code, and icet 4.0 for the arrangement"}, "notes": ["The distances are means over each shared site's 8 nearest atoms.", "The formation energy is relative to fcc Ca, bcc Ba and F₂ molecules.", "Coordinates of k are in the reciprocal axes of the conventional cell."], "caution": "Some of these results are doubtful; see the notes after them.", "structure": {"cell": {"a": 5.648}, "sites": [[{"Ba": 0.257, "Ca": 0.743}, "4a", 0, 0, 0], ["F", "8c", 0.25, 0.25, 0.25]], "relaxed_in": "r²SCAN", "starting_structure": "one between the relaxed BaF2 and CaF2, both begun in the structure of BaF2, which is a measured one from the Crystallography Open Database"}, "values": {"band_gap_eV": 8.85, "band_gap_with_spin_orbit_eV": 8.85, "gap_type": null, "bowing_at_this_x_eV": null, "end_members_gaps_in_this_structure_eV": {"BaF2": 8.77, "CaF2": 9.45}, "mixing_energy_meV_per_atom": 45.0, "interaction_parameter_eV_per_shared_site": 0.706, "formation_energy_eV_per_atom": -4.184, "density_g_per_cm3": 3.8, "volume_Å3_per_atom": 15.02, "volume_above_vegards_law_percent": 0.8, "mean_nearest_neighbour_distances_Å": {"Ba–F": 2.6, "Ca–F": 2.4}}, "ground_state": {"method": "r²SCAN", "program": "dft", "energy_above_hull_meV_per_atom": 45}, "notes_on_the_results": {"notes": ["The valence top has only 6% of its weight near k = (0.46, 0.46, 0), unlike an end member's, so the gap counts as neither direct nor indirect. It may be narrower in a larger cell.", "The bowing has no value, since a band edge is unlike the end members'. Taken as they stand, the gaps would give 3.07 eV.", "That figure is of the gap from near k = (0.46, 0.46, 0) to Γ, which is 8.77 eV in BaF2 and 9.67 in CaF2.", "The structure is the supercell's average, in BaF2's symmetry, and the atoms lie up to 0.48 Å from its sites. A learned potential took the relaxation's first steps, and DFT finished it."], "on_the_method": {"known_error": "In our tests on 19 halides to which it gave over 6 eV, HSE06 was 2 eV narrower than the measured gap on average."}}, "run_times": {"this_property": ["r²SCAN single point, 2 runs (3 atoms): 4 s (6×6×6 k-mesh, spin-polarised) and 5 s (9×9×9 k-mesh) on 4 vCPUs (Intel Xeon).", "r²SCAN relaxation (3 atoms, 6×6×6 k-mesh, 3 steps): 4 s on 4 vCPUs (Intel Xeon).", "r²SCAN single point with band energies, 2 runs (3 atoms, 6×6×6 k-mesh): 5 s (bands at 46 k-points) and 5 s (bands at 11 k-points) on 4 vCPUs (Intel Xeon).", "The learned potential PET-MAD, first guess at the structure, which DFT may not use (3 atoms): 13 s on 4 vCPUs (AMD EPYC).", "r²SCAN single point, 4 runs (3 atoms): from 5 s (6×6×6 k-mesh, spin-polarised) to 8 s (280 k-points) on 4 vCPUs (AMD EPYC), summing to 24 s.", "r²SCAN relaxation (3 atoms, 6×6×6 k-mesh, 5 steps): 7 s on 4 vCPUs (AMD EPYC).", "r²SCAN relaxation (105 atoms, 2×2×2 k-mesh, 4 steps): 59 s on 16 vCPUs (AMD EPYC).", "r²SCAN single point with band energies, 4 runs (3 atoms): from 4 s (6×6×6 k-mesh, bands at 12 k-points) to 6 s (35 k-points, bands at 3 k-points) on 4 vCPUs (AMD EPYC), summing to 20 s.", "r²SCAN single point with band energies (105 atoms, 1 k-point, bands at 16 k-points): 95 s on 16 vCPUs (AMD EPYC).", "The learned potential PET-MAD, relaxations of the shaken end members, with the choice of their supercell (105 atoms): 47 s on 4 vCPUs (AMD EPYC).", "HSE06 single point with band energies, 4 runs (3 atoms, bands at 3 k-points): from 6 s (5×5×5 k-mesh) to 8 s (35 k-points) on 16 vCPUs (AMD EPYC), summing to 26 s.", "icet and the learned potential PET-MAD, search for a special quasirandom structure, and its relaxation to start DFT from (105 atoms): 97 s on 4 vCPUs (AMD EPYC).", "r²SCAN+SOC single point with band energies, 2 runs (3 atoms, 35 k-points, bands at 3 k-points): 6 to 7 s each on 4 vCPUs (AMD EPYC).", "HSE06 single point with unfolded bands (105 atoms, 1 k-point, bands at 3 k-points): 22 min on 16 vCPUs (AMD EPYC).", "Together these used 7.1 vCPU-hours.", "Its runs, timed or not, include those on its pure end members."]}}